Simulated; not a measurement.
{"property": "formation energy and charge levels of a defect in a 2D semiconductor or insulator", "host": "monolayer phosphorene (black phosphorus)", "formula": "P", "defect": "Sb on a site of P", "symbol": "Sb_P", "series": ["Atoms on a site of P, in monolayer phosphorene, with what is put in changing", "Monolayers with Sb on the site of an atom, with the host changing"], "method": "Plane-wave PAW DFT in our DFT code, on a free-standing monolayer that repeats only in its plane, with no symmetry and no vibrations. r²SCAN+rVV10 made 75 rough relaxations in a cell of 48 sites at one k-point, from different sites, remade bonds, random moves and net spins, and from the lowest neutral shapes among 120 relaxations in the learned potential PET-MAD and in another. r²SCAN+rVV10 relaxed the lowest few at each charge in the main cell of 144 sites at Γ, and HSE06, which has no dispersion here, relaxed the lowest few of those, and each charge's shape at the next. r²SCAN+rVV10 also tried HSE06's lowest. rev-vdW-DF2 relaxed only r²SCAN+rVV10's lowest, or failing that HSE06's. Each of these three functionals has its own lattice, which is held. Forces were brought under 0.025 eV/Å. The charges from −2 to +2 were tried. The screened hybrid is a single point on HSE06's structure. It is r²SCAN with a share of exact exchange that follows the sheet's calculated screening, from 7% at short range to 100% at long range. Spin–orbit coupling is only in the values that name it, which are single points with any moment along the normal. Each listed charge's lowest state in the main cell was tested by our DFT code's search for lower electronic states. A charged cell is corrected to a lone defect by our own form of the dielectric-slab correction (after Komsa and others, Phys. Rev. X 4, 031044), with r²SCAN+rVV10's static polarisabilities and the far atoms' potentials.", "lab_check_and_known_error": "This kind missed its lab check for levels, sites and ionisation energies, and passed it for the type of doping. The levels were measured by tunnelling in Mo and W dichalcogenides on substrates, while these sheets are free, and are themselves uncertain by 0.1 to 0.35 eV. With spin–orbit shifts added, HSE06's one-electron levels missed 21 measured depths by 0.30 eV on average (14% of the gap, against a mark of 10%), mostly by being shallower, and ordered 87% of clearly different pairs rightly. Its charge transition levels missed 12 by 0.29 eV (15%), the screened hybrid's by 0.27 (14%), and both ordered only 55% rightly. HSE06 had the measured type of doping in 24 of 26 cases, and the site, shape or spin in 10 of 14, some of them measured on thicker crystals, and two hosts' ionisation energies missed by 3% on average. Before doubtful measurements were set aside those were 25 of 29, 10 of 15 and, for three hosts, 6%. No formation energy was checked against a measurement. In r²SCAN+rVV10, and mostly in Mo and W dichalcogenides, a cell about twice as large moved formation energies and levels by 0.02 eV on average (under 1% of the mean energy or gap), though a shallow carrier's can move by 0.2. In that functional VASP repeated 49 formation energies to 0.02 eV on average (0.7% of their mean size), and 99 levels to under 0.01 eV (0.3% of the gap). In 59 cases from across this kind, a search with three times the starts found an HSE06 state that was over 0.1 eV lower (4% of a typical gap) at 10 of 195 charges, by up to 0.85 eV, though at none in a Mo or W dichalcogenide.", "definitions": "A defect counts as named while its guests stay near their sites and no other atom leaves its own by most of a bond. Other defects of the same atoms, such as swaps, weren't searched in full. Charge transition levels are thermodynamic, between the lowest shapes and spins found at each charge, and include the weakly screened energy of charging a sheet in vacuum. Of the band gaps, only the screened hybrid's and G₀W₀'s have that energy too, so a level just beyond another method's edge (a negative depth) can be inside a free sheet's gap. The screened hybrid's depths can be a few tenths of an eV too large, as its gap is mostly wider than G₀W₀'s and lacks spin–orbit coupling. A substrate or a dielectric would narrow the gap, and make donors and acceptors shallower. A carrier spreads over the cell if its mean weight on the outer half of the atoms is over 60% of that on all. A charge that is only such a carrier isn't counted, and a method that doesn't hold a charge has no value for its levels. A defect that is positive at mid-gap acts as a donor, and one that is negative as an acceptor, while a neutral one may still be a deep trap. There two charges are given where a level lies within 0.1 eV, and a neutral defect's spread carrier counts as given up. The screening length is 2π times the in-plane polarisability. One-electron levels are Kohn–Sham eigenvalues above that method's valence band, aligned by the far atoms with no charge correction. They're among the ten bands on either side of the last filled one, less those that spread over the cell. Without spin or spin–orbit coupling each holds two electrons. HSE06's solid reservoirs have r²SCAN+rVV10's cells, which are scaled to its own minimum unless they hold layers, chains or molecules. In a limit that is rich in one of the host's elements, the monolayer sets the other's, and no further compound is considered. A method in which the monolayer is unstable against its elements has no such limits. Heights count from the bent sheet, and nearest atoms are in Å from the defect's middle, with z along the normal. Moments are Hirshfeld's. A small v is a vacancy.", "notes": ["At the charge +2, r²SCAN+rVV10 didn't hold a further hole at the defect.", "In r²SCAN+rVV10 the level to the charge +1 lies well inside the valence band, and isn't listed.", "At the charge -1, r²SCAN+rVV10 didn't hold a further electron at the defect.", "At the charge -2, r²SCAN+rVV10 didn't hold a further electron at the defect."], "host_values": {"lattice_constants_Å": {"HSE06": [3.284, 4.583], "r²SCAN+rVV10": [3.288, 4.587], "rev-vdW-DF2": [3.309, 4.541]}, "bonds_in_HSE06_Å": {"P–P": [2.2, 2.23]}, "band_gap_eV": {"HSE06": 1.6, "screened hybrid": 2.15, "r²SCAN+rVV10": 1.03, "rev-vdW-DF2": 0.78, "r²SCAN+rVV10 with spin–orbit coupling": 1.03, "G₀W₀ from r²SCAN, on HSE06's structure": 2.18}, "valence_band_from_the_vacuum_eV": {"HSE06": -5.46, "screened hybrid": -5.76, "r²SCAN+rVV10": -5.2, "rev-vdW-DF2": -5.16, "r²SCAN+rVV10 with spin–orbit coupling": -5.2}, "static_screening_length_in_r²SCAN+rVV10_Å": 32.4}, "formation_energy_when_neutral_eV": {"from solid Sb (R-3m) and black P": {"HSE06": 0.43, "r²SCAN+rVV10": 0.43, "rev-vdW-DF2": 0.4}, "with P from the monolayer itself": {"HSE06": 0.43, "r²SCAN+rVV10": 0.53, "rev-vdW-DF2": 0.5}}, "charge_with_the_Fermi_level_at_mid_gap": {"HSE06": "0", "screened hybrid": "0", "r²SCAN+rVV10": "0", "rev-vdW-DF2": "0"}, "charges_stable_within_the_gap": {"HSE06": [0], "screened hybrid": [0]}, "charge_transition_levels": [], "agreement_of_the_methods": "HSE06, r²SCAN+rVV10 and rev-vdW-DF2 agree on the sign of the formation energy from the elements, and span 0.03 eV, or 7% of the largest. HSE06, screened hybrid, r²SCAN+rVV10 and rev-vdW-DF2 agree on its charge at mid-gap.", "states": [{"charge": 0, "method": "HSE06", "net_spin_μB": 0, "structure": "One Sb lies 0.44 Å outwards and 0.14 Å sideways from a site of P, with 3 P at 2.52 (×2) and 2.56 Å. The sheet bends by 0.2 Å across the cell.", "Bader_charges_e": ["Sb +0.70"], "one_electron_levels_in_the_gap_eV": {"HSE06": [], "r²SCAN+rVV10 with spin–orbit coupling": []}, "nearest_atoms": ["Sb 0.00 0.00 1.65", "P 0.00 -0.72 -0.81", "P 1.82 1.72 1.34", "P -1.82 1.72 1.34", "P 1.65 2.40 -0.77", "P -1.65 2.40 -0.77", "P 3.36 0.17 1.21", "P -3.36 0.17 1.21"]}], "lowest_neutral_shapes_of_the_search": [{"method": "r²SCAN+rVV10, roughly, in the small cell", "above_the_lowest_eV": 0.0, "net_spin_μB": 0, "structure": "One Sb lies 0.44 Å outwards and 0.15 Å sideways from a site of P, with 3 P at 2.52 (×2) and 2.59 Å."}, {"method": "r²SCAN+rVV10, roughly, in the small cell", "above_the_lowest_eV": 1.12, "net_spin_μB": 0, "structure": "One P lies 0.26 Å outwards and 1.18 Å sideways from a site of P, with 2 P at 2.26 Å and 1 Sb at 2.52 Å. From it, that site's other neighbours are 1 P at 3.83 Å. One Sb lies 0.59 Å outwards and 1.00 Å sideways from a site of P, with 3 P at 2.52 and 2.61 (×2) Å. From it, that site's other neighbours are 1 P at 3.64 Å. Those two sites are 2.20 Å apart, in one plane of atoms. The sheet bends by 0.2 Å across the cell."}, {"method": "r²SCAN+rVV10, roughly, in the small cell", "above_the_lowest_eV": 1.4, "net_spin_μB": 0, "structure": "One P lies 0.70 Å inwards and 0.92 Å sideways from a site of P, with 3 P at 2.21, 2.29 and 2.40 Å and 1 Sb at 2.43 Å. One Sb lies 1.39 Å outwards and 1.03 Å sideways from a site of P, with 2 P at 2.43 and 2.50 Å. From it, that site's other neighbours are 1 P at 4.21 Å. Those two sites are 2.20 Å apart, in one plane of atoms. The sheet bends by 0.3 Å across the cell."}], "run_times": ["r²SCAN+rVV10 single point in our DFT code (48 atoms): 12 s on 4 vCPUs (AMD EPYC).", "r²SCAN+rVV10 rough relaxations of the search, up to eight in turn, in our DFT code, 15 runs (48 atoms): 141 to 978 s each on 4 vCPUs (AMD EPYC, Intel Xeon).", "relaxations with a learned potential, and not DFT (48 atoms): 8 s on one shared H100.", "relaxations with the learned potential PET-MAD, and not DFT (48 atoms): 137 s on 16 vCPUs (AMD EPYC).", "r²SCAN+rVV10 single point in our DFT code, 3 runs (144 atoms): 31 to 35 s each on 16 vCPUs (AMD EPYC).", "r²SCAN+rVV10 relaxation in our DFT code, 8 runs (144 atoms): 75 to 436 s each on 16 vCPUs (AMD EPYC, Intel Xeon).", "HSE06 single point in our DFT code (144 atoms): 13 s on one H200.", "HSE06 relaxation in our DFT code (144 atoms): 135 s on 16 vCPUs (Intel Xeon).", "HSE06 search for a lower electronic state in our DFT code (144 atoms): 1,501 s on 16 vCPUs (Intel Xeon).", "r²SCAN+rVV10 search for a lower electronic state in our DFT code (144 atoms): 209 s on 16 vCPUs (Intel Xeon).", "screened hybrid single point in our DFT code (144 atoms): 35 s on one H200.", "screened hybrid single point with a search for a lower electronic state in our DFT code (144 atoms): 35 s on one H200.", "rev-vdW-DF2 single point in our DFT code (144 atoms): 20 s on 16 vCPUs (AMD EPYC).", "rev-vdW-DF2 relaxation with a search for a lower electronic state in our DFT code (144 atoms): 215 s on 16 vCPUs (Intel Xeon).", "r²SCAN+rVV10 spin–orbit single point in our DFT code (144 atoms): 10 s on one H100.", "r²SCAN+rVV10 spin–orbit single point with a search for a lower electronic state in our DFT code (144 atoms): 10 s on one H200."]}